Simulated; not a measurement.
{"formula": "KFeF4", "space_group": "Pnma", "property": "Bader charges", "method": {"name": "r²SCAN+U (U = 2.5 eV on Fe), with Bader's analysis of the density", "program": "our DFT code", "known_error": "In our tests on over 100 crystals, our DFT code's and VASP's mean charges of an element differed by 0.01 e in the median, and by about 0.3 e at most, in perchlorates, where our DFT code's match a calculation with all the electrons."}, "notes": ["A Bader charge is not an oxidation state: in a salt it's usually smaller, and in an alloy it also counts how the atoms share the space.", "Our own script averages the atoms' charges, and gives any maximum of the density on a bond between two like atoms of a non-metal or metalloid to those atoms.", "The remaining notes are on the crystal's structure and ground state.", "A measured crystal that otherwise matches it is reported with a distortion to a lower symmetry, which the calculated one lacks.", "In our tests on five chlorides and bromides, the gap in r²SCAN with a U was up to 1.5 eV too narrow. We have tested no fluoride, whose gap may be several eV too narrow.", "r²SCAN+U can choose the wrong magnetic order, or give one to a crystal that really has none."], "structure": {"cell": {"a": 12.21, "b": 7.607, "c": 7.793}, "sites": [["K", "4c", 0.0138, 0.25, 0.1241], ["K", "4c", 0.0276, 0.25, 0.6253], ["Fe", "8d", 0.248, 0.5008, 0.3745], ["F", "4c", 0.2829, 0.25, 0.3379], ["F", "4c", 0.2887, 0.25, 0.9112], ["F", "8d", 0.0966, 0.0468, 0.3657], ["F", "8d", 0.101, 0.0496, 0.884], ["F", "8d", 0.2463, 0.0408, 0.6244]], "relaxed_in": "r²SCAN+U (U = 2.5 eV on Fe)", "starting_structure": "a calculated one from the Materials Project"}, "values": {"mean_charges_e": {"K": 0.91, "Fe": 2.15, "F": -0.76}, "mean_basin_volumes_Å3": {"K": 19.2, "Fe": 7.2, "F": 15.3}}, "ground_state": {"method": "r²SCAN+U", "program": "our DFT code", "energy_above_hull_meV_per_atom": 0, "magnetic_order": "antiferromagnetic"}, "notes_on_the_results": {"notes": ["The basins leave out 3% of the cell, where the density is under 0.001 electrons per bohr³."]}, "run_times": {"this_property": ["Our DFT code, r²SCAN+U single point with Bader charges (48 atoms, 75 k-points, spin-polarised): 4.6 min on 16 vCPUs (Intel Xeon)."]}}